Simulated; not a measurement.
{"material": "amorphous Al₉₂Ti₈ oxide", "family": "amorphous high-κ oxides", "design": {"base": "Al", "second": "Ti", "second_percent": 8, "third": null, "third_percent": 0, "fourth": null, "fourth_percent": 0, "nitrogen": 0}, "nominal_atomic_percent": {"Al": 36.22, "O": 60.63, "Ti": 3.15}, "method": "One cell of this glass, which learned potentials quenched from the melt and DFT then relaxed. One cell's values scatter about the glass's. Springs kept the hot anions from pairing. So fast a quench leaves more disorder than a real glass has, and the composition may really crystallise or unmix. VASP then calculated the cells in r²SCAN+rVV10 at one k-point, without spin. A cell counts as relaxed if no force is over 0.15 eV/Å. A learned potential proposes how the ions follow a strain or a field, and directions in which it slides are pinned. That can leave one cell's modulus a fifth too high. The moduli are Voigt's averages, an upper bound. Neighbours are counted within 1.32 times the cation's usual distance to its three nearest anions, and their means are over the cations. The mean bond length averages each kind of bond's median. The formation energy is from the elements' crystals and molecules, whose runs had their own cutoff and k-meshes, with no correction. The electrons' responses are plain r²SCAN's. The spectrum is of independent electrons on a finer mesh, with the empty bands raised by HSE06's shift. Tauc's line is fitted where α is 30,000 to 100,000 per cm, and no gap is given where it ends well below the cells' lowest transitions. The index is at 633 nm, from ε∞ in a finite field, with that spectrum's dispersion.", "check_against_measurements": {"summary": "Against measurements on dense films and bulk glasses of oxides and oxynitrides, this method's mean error, and its root-mean-square error in a change, were: density 1% low and 5% (45 cases); Young's modulus 18% low and 21% (29 cases); index 1% high and 3% (34 cases); dielectric constant κ 3% low and 37% (76 cases); Tauc gap 13% low and 23% (31 cases, and 1 with no value). Over amorphous materials of all sorts, they were 1% high and 2% for 50 bond lengths, and 1% high and 13% for 53 coordination numbers. No formation energy or thermal conductivity was compared.", "properties": {"density": {"bar": "met", "least_change_taken_as_resolved": "12%"}, "Young's modulus": {"bar": "missed, with an error in a change of 21% (23% among films), against a bar of 11% and 64% for predicting no change", "least_change_taken_as_resolved": "26%"}, "refractive index": {"bar": "missed, with an error in a change of 4.1% among films, against a bar of 3.5% and 19% for predicting no change", "least_change_taken_as_resolved": "7%"}, "dielectric constant κ": {"bar": "missed, with an error in a change of 37% (45% among films), against a bar of 15% and 90% for predicting no change", "least_change_taken_as_resolved": "57%"}, "Tauc gap": {"bar": "missed, with an error in a change of 23%, against a bar of 9% and 39% for predicting no change", "least_change_taken_as_resolved": "26%"}, "mean bond length": {"bar": "missed, with an error in a change of 2.7% among films, against a bar of 2% and 22% for predicting no change", "least_change_taken_as_resolved": "4%"}, "mean coordination number": {"bar": "missed, with an error in a change of 13% (15% among films), against a bar of 10% and 69% for predicting no change", "least_change_taken_as_resolved": "17%"}}}, "atoms_in_the_cell": {"Al": 36, "O": 60, "Ti": 3}, "density_g_per_cm3": 3.205, "youngs_modulus_gpa": 155.364, "mean_coordination": 4.564, "mean_bond_length_angstrom": 1.818, "formation_energy_ev_per_atom": -3.237, "static_dielectric_constant": 9.345, "refractive_index": 1.73, "tauc_gap_ev": 4.733, "bulk_modulus_gpa": 127.04, "shear_modulus_gpa": 59.932, "electronic_dielectric_constant": 2.934, "hse06_gap_between_levels_at_gamma_ev": 4.727, "failures": [], "structure_from_the_learned_potential": {"cubic_cell_side_angstrom": 10.26, "positions_angstrom": {"Al": [[7.988, 1.832, 5.16], [0.739, 8.643, 1.653], [6.023, 7.435, 10.03], [3.204, 0.097, 1.006], [4.117, 1.988, 8.699], [4.075, 4.784, 8.829], [2.192, 2.966, 5.074], [8.146, 5.326, 1.626], [4.075, 5.734, 1.653], [8.357, 9.61, 2.94], [0.471, 8.731, 7.958], [6.134, 7.433, 2.834], [4.83, 1.799, 4.884], [1.495, 5.688, 0.818], [2.844, 2.82, 0.761], [10.174, 3.467, 3.438], [6.677, 2.517, 7.62], [2.886, 7.801, 9.617], [4.726, 9.655, 8.04], [2.027, 0.727, 6.674], [10.108, 3.463, 0.367], [9.268, 6.188, 9.419], [8.85, 4.525, 6.055], [5.44, 3.631, 2.45], [2.829, 7.934, 6.391], [7.061, 0.584, 9.735], [5.673, 8.775, 5.385], [8.561, 8.659, 10.234], [9.105, 6.591, 3.793], [1.842, 5.948, 3.986], [1.899, 0.814, 3.432], [8.339, 7.508, 6.505], [6.698, 5.415, 7.765], [7.861, 2.168, 2.052], [5.654, 0.263, 2.74], [0.397, 8.676, 4.82]], "O": [[5.659, 5.648, 6.367], [3.47, 0.653, 7.687], [0.23, 2.706, 9.088], [5.306, 7.395, 4.356], [1.364, 4.32, 4.275], [6.835, 9.027, 9.913], [5.777, 0.784, 8.421], [6.733, 9.076, 2.658], [9.837, 7.934, 9.223], [2.966, 6.547, 5.255], [5.303, 2.069, 3.163], [8.986, 8.547, 4.133], [4.193, 9.776, 2.227], [5.446, 0.069, 4.593], [7.867, 6.892, 0.281], [4.482, 8.47, 9.344], [5.291, 6.977, 1.344], [3.961, 3.603, 5.093], [2.9, 5.179, 7.57], [7.111, 3.796, 1.985], [4.218, 3.951, 1.212], [2.932, 3.347, 9.262], [3.907, 1.372, 0.057], [0.734, 0.213, 7.861], [1.416, 3.912, 1.135], [8.821, 0.035, 9.409], [0.559, 7.022, 4.217], [6.813, 1.038, 1.211], [4.405, 8.642, 6.633], [8.136, 6.436, 7.959], [1.774, 2.53, 6.74], [9.536, 2.584, 1.825], [0.711, 5.41, 9.369], [7.605, 4.013, 7.203], [7.733, 2.134, 9.015], [5.181, 3.357, 8.227], [8.775, 1.359, 6.633], [5.578, 5.874, 9.075], [0.819, 2.009, 4.092], [0.433, 6.994, 1.258], [2.096, 7.945, 8.036], [9.324, 9.288, 1.49], [2.244, 1.406, 1.807], [9.926, 8.266, 6.489], [5.045, 5.162, 3.223], [3.028, 1.262, 4.848], [8.05, 1.047, 3.533], [0.127, 4.674, 6.842], [9.54, 5.074, 2.813], [1.848, 9.312, 5.757], [8.85, 4.669, 0.129], [8.477, 6.114, 5.383], [1.138, 9.478, 3.22], [3.138, 6.12, 10.242], [7.606, 6.527, 2.826], [6.338, 2.13, 5.859], [8.808, 3.351, 4.712], [2.11, 9.019, 0.477], [2.547, 6.034, 2.404], [7.043, 8.608, 6.399]], "Ti": [[4.57, 5.491, 5.051], [1.397, 4.185, 7.955], [9.445, 1.367, 8.312]]}}, "structure_relaxed_by_dft": {"cubic_cell_side_angstrom": 10.244, "positions_angstrom": {"Al": [[7.97, 1.83, 5.151], [0.73, 8.628, 1.649], [6.014, 7.432, 10.016], [3.192, 0.095, 1.003], [4.114, 1.992, 8.684], [4.063, 4.787, 8.824], [2.194, 2.963, 5.068], [8.136, 5.312, 1.629], [4.069, 5.733, 1.643], [8.343, 9.596, 2.936], [0.471, 8.718, 7.949], [6.125, 7.418, 2.829], [4.823, 1.791, 4.881], [1.486, 5.681, 0.813], [2.834, 2.811, 0.756], [10.156, 3.454, 3.438], [6.669, 2.506, 7.616], [2.877, 7.791, 9.596], [4.736, 9.642, 8.026], [2.026, 0.726, 6.666], [10.087, 3.445, 0.369], [9.256, 6.178, 9.407], [8.829, 4.525, 6.043], [5.426, 3.625, 2.442], [2.824, 7.917, 6.374], [7.063, 0.589, 9.717], [5.667, 8.763, 5.385], [8.547, 8.643, 10.217], [9.094, 6.584, 3.784], [1.84, 5.936, 3.971], [1.893, 0.803, 3.437], [8.319, 7.495, 6.506], [6.685, 5.392, 7.767], [7.84, 2.161, 2.051], [5.638, 0.257, 2.733], [0.389, 8.661, 4.817]], "O": [[5.653, 5.644, 6.371], [3.477, 0.656, 7.668], [0.24, 2.706, 9.073], [5.311, 7.38, 4.359], [1.376, 4.303, 4.251], [6.826, 9.02, 9.877], [5.782, 0.798, 8.403], [6.721, 9.062, 2.651], [9.818, 7.92, 9.204], [2.971, 6.534, 5.238], [5.298, 2.061, 3.157], [8.967, 8.529, 4.127], [4.176, 9.75, 2.226], [5.439, 0.065, 4.588], [7.85, 6.886, 0.277], [4.474, 8.458, 9.33], [5.279, 6.976, 1.34], [3.965, 3.595, 5.081], [2.896, 5.171, 7.55], [7.099, 3.79, 1.985], [4.204, 3.949, 1.205], [2.924, 3.345, 9.243], [3.896, 1.367, 0.053], [0.744, 0.211, 7.859], [1.41, 3.904, 1.126], [8.822, 0.037, 9.395], [0.558, 7.005, 4.227], [6.799, 1.032, 1.206], [4.395, 8.629, 6.624], [8.129, 6.409, 7.945], [1.771, 2.527, 6.734], [9.516, 2.573, 1.824], [0.712, 5.411, 9.349], [7.596, 4.001, 7.193], [7.743, 2.139, 9.004], [5.182, 3.364, 8.23], [8.776, 1.348, 6.611], [5.569, 5.869, 9.069], [0.803, 1.991, 4.1], [0.419, 6.979, 1.262], [2.088, 7.924, 8.015], [9.303, 9.275, 1.488], [2.242, 1.409, 1.814], [9.901, 8.26, 6.484], [5.039, 5.163, 3.206], [3.025, 1.263, 4.838], [8.031, 1.044, 3.53], [0.127, 4.672, 6.814], [9.528, 5.057, 2.817], [1.842, 9.303, 5.746], [8.843, 4.664, 0.131], [8.455, 6.112, 5.374], [1.128, 9.457, 3.215], [3.131, 6.109, 10.216], [7.599, 6.519, 2.817], [6.327, 2.125, 5.857], [8.786, 3.348, 4.706], [2.095, 9.006, 0.469], [2.54, 6.028, 2.391], [7.022, 8.601, 6.425]], "Ti": [[4.575, 5.487, 5.042], [1.392, 4.184, 7.94], [9.442, 1.368, 8.293]]}}, "run_times": ["melt and quench on the learned potential PET-MAD-S 1.6 (with VASP's single points, to correct its pressure), 6 runs (99 to 102 atoms): 6,086 to 7,013 s each on 4 vCPUs (AMD EPYC, Intel Xeon).", "r²SCAN+rVV10 relaxation in VASP, 6 runs (99 to 102 atoms): 290 to 685 s each on 16 vCPUs (AMD EPYC).", "r²SCAN response to a field in VASP, 4 runs (99 atoms): 800 to 1,155 s each on 16 vCPUs (AMD EPYC).", "r²SCAN+rVV10 force constants in VASP, 4 runs (99 atoms): 338 to 1,841 s each on 16 vCPUs (AMD EPYC, Intel Xeon).", "r²SCAN+rVV10 elastic constants in VASP, 6 runs (99 to 102 atoms): 629 to 994 s each on 16 vCPUs (AMD EPYC, Intel Xeon).", "HSE06 levels in VASP, 4 runs (99 atoms): 88 to 131 s each on 16 vCPUs (AMD EPYC, Intel Xeon).", "r²SCAN optical spectrum in VASP, 4 runs (99 atoms): 317 to 488 s each on 16 vCPUs (AMD EPYC, Intel Xeon)."]}